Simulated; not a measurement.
{"formula": "NiPSe3", "space_group": "C2/m", "property": "phonon spectrum", "method": {"name": "harmonic phonons by finite displacements in r²SCAN+rVV10", "program": "The DFT code for the forces and phonopy 4.13 for the interpolation, with our own scripts for the force constants and sums", "known_error": "In our tests of r²SCAN on magnetic insulators, mostly with a U, the highest optical frequency at Γ, without any longitudinal shift, was typically 1% from the measured one and at worst 35% (17 crystals), and the entropy, which lacks the spins' part, up to 22% too low (4)."}, "notes": ["The force constants are from frozen waves at 6 distinct wavevectors, on a superlattice that is at least 12 Å across.", "The LO–TO splitting is from Born charges and ε∞ found by perturbation theory with PBEsol+U, on the crystal as relaxed in PBEsol+U, with a U of 6.2 eV on Ni, so the longitudinal modes and the highest frequency are less sure than the rest.", "The sums over the modes are given whether or not the crystal survives to each temperature, and leave out anharmonicity, thermal expansion and the spins' part.", "An instability between the calculated wavevectors could be missed, as could a weak one to a uniform strain.", "The Debye temperature is that of a Debye spectrum with the same mean frequency, and can lie far from the usual one, which rests on the sound waves.", "The dispersion's lines are in the reciprocal axes of the conventional cell, and run from Γ up to the wave that doubles the primitive cell. A point with * is interpolated, which is least sure for the lowest branches, and can make a real mode imaginary. At ζ = 0 the longitudinal modes have their shift for that direction.", "Wavevectors q are in the reciprocal axes of the conventional cell. After ≡ comes the shortest equivalent one.", "The remaining notes are on the crystal's structure and ground state.", "Without a U, the gap in r²SCAN+rVV10 of a compound with moments on an open d shell can be several times too narrow.", "r²SCAN+rVV10 can choose the wrong magnetic order, or give one to a crystal that really has none."], "caution": "Some of these results are doubtful; see the notes after them.", "structure": {"cell": {"a": 6.132, "b": 10.626, "c": 6.886, "beta": 106.75}, "sites": [["Ni", "4g", 0, 0.167, 0], ["P", "4i", 0.4456, 0, 0.8339], ["Se", "4i", 0.2284, 0, 0.2412], ["Se", "8j", 0.2465, 0.175, 0.7594]], "relaxed_in": "r²SCAN+rVV10", "starting_structure": "a calculated one from the Materials Project"}, "values": {"has_imaginary_modes": false, "highest_frequency_cm-1": 499, "optical_frequencies_at_gamma_cm-1": [85, 89, 91, 116, 117, 129, 132, 133, 138, 142, 144, 152, 168, 170, 170, 174, 179, 179, 180, 188, 218, 293, 436, 436, 437, 438, 497], "frequencies_at_zone_boundary_cm-1": {"q = (0, 0, 1/2)": [20, 21, 44, 86, 88, 89, 116, 116, 129, 131, 133, 137, 143, 144, 146, 168, 168, 171, 173, 178, 179, 180, 190, 218, 294, 435, 436, 438, 438, 497], "q = (1/2, 1/2, 0)": [63, 64, 84, 88, 93, 98, 98, 114, 122, 125, 130, 132, 141, 144, 149, 158, 160, 172, 173, 178, 181, 187, 187, 219, 298, 436, 443, 448, 455, 497], "q = (1, 0, 1/2) ≡ (0, 1, 1/2)": [63, 65, 87, 89, 94, 94, 99, 112, 121, 123, 131, 132, 139, 145, 149, 156, 158, 174, 176, 181, 183, 183, 188, 220, 299, 441, 442, 447, 452, 498], "q = (1, 0, 0) ≡ (0, 1, 0)": [63, 64, 83, 86, 93, 96, 96, 116, 121, 124, 133, 133, 141, 144, 151, 156, 158, 172, 178, 180, 181, 184, 187, 219, 298, 435, 444, 450, 450, 499], "q = (1/2, 1/2, 1/2)": [63, 64, 86, 87, 93, 94, 96, 113, 120, 123, 132, 134, 140, 142, 150, 158, 159, 172, 176, 179, 182, 186, 186, 220, 298, 439, 445, 447, 451, 499]}, "dispersion_cm-1": {"(ζ, 0, 0)": {"ζ = 0": [0, 0, 0, 85, 89, 91, 117, 118, 129, 132, 133, 138, 142, 144, 152, 168, 170, 170, 174, 179, 179, 186, 188, 218, 293, 436, 437, 438, 445, 497], "ζ = 1/2*": [56, 76, 78, 86, 94, 98, 99, 104, 121, 126, 131, 131, 142, 146, 151, 160, 160, 170, 175, 179, 181, 186, 187, 218, 298, 440, 444, 447, 452, 497], "ζ = 1": [63, 64, 83, 86, 93, 96, 96, 116, 121, 124, 133, 133, 141, 144, 151, 156, 158, 172, 178, 180, 181, 184, 187, 219, 298, 435, 444, 450, 450, 499]}, "(0, ζ, 0)": {"ζ = 0": [0, 0, 0, 85, 89, 91, 116, 119, 129, 132, 133, 138, 142, 144, 152, 168, 170, 170, 174, 179, 180, 185, 188, 218, 293, 436, 436, 437, 448, 497], "ζ = 1/2*": [27, 52, 71, 83, 92, 95, 110, 114, 122, 130, 133, 133, 138, 146, 150, 155, 165, 175, 176, 180, 183, 184, 185, 220, 296, 434, 442, 442, 451, 498], "ζ = 1": [63, 64, 83, 86, 93, 96, 96, 116, 121, 124, 133, 133, 141, 144, 151, 156, 158, 172, 178, 180, 181, 184, 187, 219, 298, 435, 444, 450, 450, 499]}, "(0, 0, ζ)": {"ζ = 0": [0, 0, 0, 85, 89, 91, 116, 117, 129, 132, 133, 138, 142, 144, 152, 168, 170, 170, 174, 179, 179, 180, 189, 218, 294, 436, 436, 437, 438, 497], "ζ = 1/4*": [14, 15, 31, 86, 88, 89, 116, 117, 128, 131, 133, 138, 143, 143, 150, 168, 169, 170, 173, 178, 179, 180, 190, 218, 294, 435, 436, 437, 438, 497], "ζ = 1/2": [20, 21, 44, 86, 88, 89, 116, 116, 129, 131, 133, 137, 143, 144, 146, 168, 168, 171, 173, 178, 179, 180, 190, 218, 294, 435, 436, 438, 438, 497]}}, "density_of_states": {"bin_width_cm-1": 25, "percent_of_modes": [0, 2, 5, 14, 10, 17, 13, 16, 3, 0, 0, 3, 0, 0, 0, 0, 0, 12, 2, 3]}, "mean_frequency_cm-1": 194, "mean_frequency_by_element_cm-1": {"Ni": 153, "P": 376, "Se": 147}, "debye_temperature_of_the_mean_frequency_K": 371, "widest_gap_cm-1": 135, "branch_groups": [{"branches": 23, "range_cm-1": [0, 190], "kinetic_energy_percent": {"Se": 69, "Ni": 26}}, {"branches": 1, "range_cm-1": [217, 221], "kinetic_energy_percent": {"Se": 98}}, {"branches": 1, "range_cm-1": [293, 299], "kinetic_energy_percent": {"P": 52, "Se": 46}}, {"branches": 4, "range_cm-1": [434, 455], "kinetic_energy_percent": {"P": 83, "Se": 17}}, {"branches": 1, "range_cm-1": [497, 499], "kinetic_energy_percent": {"P": 97}}], "zero_point_energy_meV_per_atom": 36.0, "vibrational_free_energy_meV_per_atom": {"50 K": 35, "100 K": 32, "200 K": 13, "298 K": -16, "600 K": -146, "1000 K": -377}, "vibrational_entropy_J_per_K_mol_atoms": {"50 K": 3.5, "100 K": 11.2, "200 K": 23.8, "298 K": 32.5, "600 K": 49.0, "1000 K": 61.6}, "isochoric_heat_capacity_J_per_K_mol_atoms": {"50 K": 7.2, "100 K": 15.0, "200 K": 20.7, "298 K": 22.7, "600 K": 24.3, "1000 K": 24.7}, "isochoric_specific_heat_at_298_K_J_per_g_K": 0.348, "mean_on_site_force_constant_N_per_m": {"Ni": 88, "P": 292, "Se": 128}, "rms_displacement_along_one_axis_at_298_K_Å": {"Ni": 0.102, "P": 0.09, "Se": 0.098}, "rms_displacement_along_one_axis_at_0_K_Å": {"Ni": 0.047, "P": 0.046, "Se": 0.043}, "rms_displacement_by_axis_at_298_K_Å": {"Ni": {"a": 0.09, "b": 0.092, "c": 0.118}, "P": {"a": 0.08, "b": 0.08, "c": 0.105}, "Se": {"a": 0.091, "b": 0.091, "c": 0.109}}}, "ground_state": {"method": "r²SCAN+rVV10", "program": "dft", "energy_above_hull_meV_per_atom": 0, "magnetic_order": "antiferromagnetic"}, "notes_on_the_results": {"notes": ["The optical frequencies at Γ are without the shift of the longitudinal modes, which takes none above the highest.", "The zone's boundary is listed only where a wave doubles the cell. The softest mode there has 72% of its kinetic energy on Se and 18% on Ni, and moves the atoms mostly along a.", "The displacements are rough, since they rest on long waves that slide layers, chains or molecules past one another.", "The forces are those of its calculated antiferromagnetic order at 0 K."]}, "run_times": {"this_property": ["r²SCAN+rVV10 single point, 77 runs (spin-polarised): from 25 s (20 atoms, 64 k-points) to 2.4 min (40 atoms, 32 k-points) on 16 vCPUs (AMD EPYC), summing to 1.8 h.", "PBEsol+U single point (20 atoms, 24 k-points, spin-polarised): 22 s on 4 vCPUs (AMD EPYC).", "PBEsol+U relaxation, 2 runs (20 atoms, spin-polarised): 20 s (90 k-points, 2 steps) and 25 s (24 k-points, 8 steps) on 16 vCPUs (AMD EPYC).", "PBEsol+U single point with band energies, 3 runs (20 atoms, 90 k-points, spin-polarised): from 37 s (bands at 81 k-points) to 40 s (bands at 65 k-points) on 16 vCPUs (AMD EPYC), summing to 1.9 min.", "PBEsol+U DFPT permittivity and Born charges with their ground state (20 atoms, 60 k-points, 480-point k-mesh for the field's response in a reduced basis, spin-polarised): 16 min on 32 vCPUs (Intel Xeon).", "phonopy, phonon spectrum and thermal properties from given force constants (10 atoms): 3 s on 4 vCPUs (Intel Xeon).", "phonopy, phonon density of states from given force constants (10 atoms): 2 s on 4 vCPUs (Intel Xeon).", "phonopy, phonon dispersion from given force constants (10 atoms): 1 s on 4 vCPUs (Intel Xeon).", "Together these used 38 vCPU-hours."]}}